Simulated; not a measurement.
{"formula": "Na2In2SeS3", "space_group": "C2", "property": "effective masses", "method": {"name": "r²SCAN+rVV10 without spin–orbit coupling or phonons, as the bare bands' conductivity masses, averaged over each edge's carriers at 300 K", "program": "The DFT code and BoltzTraP2 26.3.1", "known_error": "In our tests against HSE06 with spin–orbit coupling, r²SCAN's mean masses were 8% off for the electrons of 12 semiconductors and 13% off for the holes of nine, which were mostly too light."}, "notes": ["A carrier's mass is the harmonic mean over directions.", "The distance to the next band is the least at one k-point, among the states within 0.1 eV of the edge.", "The remaining notes are on the crystal's structure and ground state.", "The gap in r²SCAN+rVV10 is typically 20 to 30% too narrow, by our tests."], "structure": {"cell": {"a": 11.666, "b": 6.586, "c": 6.65, "beta": 123.8}, "sites": [["Na", "4c", 0.1364, 0, 0.8763], ["In", "4c", 0.1269, 0.4844, 0.3811], ["Se", "2a", 0, 0.7098, 0], ["S", "2b", 0, 0.2723, 0.5], ["S", "4c", 0.2496, 0.2351, 0.2894]], "relaxed_in": "r²SCAN+rVV10", "starting_structure": "a calculated one from the Open Quantum Materials Database"}, "values": {"electron_mass_mₑ": 0.29, "electron_masses_by_direction_mₑ": {"at 2° from the normal to the bc plane": 0.28, "across that direction": 0.29}, "electron_density_of_states_mass_mₑ": 0.28, "effective_density_of_conduction_states_at_300_K_per_cm3": 3.7e+18, "conduction_bottom_at": "Γ", "distance_to_the_next_conduction_band_eV": 1.56, "hole_mass_mₑ": 0.87, "hole_masses_by_direction_mₑ": {"at 6° from the normal to the bc plane": 0.5, "along b": 1.4, "at 6° from c": 1.4}, "hole_density_of_states_mass_mₑ": 0.9, "effective_density_of_valence_states_at_300_K_per_cm3": 2.1e+19, "valence_top_at": "Γ", "distance_to_the_next_valence_band_eV": 0.36}, "ground_state": {"method": "r²SCAN+rVV10", "program": "dft", "energy_above_hull_meV_per_atom": 62, "magnetic_order": "none"}, "run_times": {"this_property": ["r²SCAN+rVV10 single point with band energies, 2 runs (8 atoms, 48 k-points): 20 s (bands at 49 k-points) and 29 s (bands at 72 k-points) on 4 vCPUs (Intel Xeon).", "r²SCAN+rVV10 single point with band energies, 4 runs (8 atoms, 48 k-points): from 19 s (bands at 320 k-points) to 39 s (bands at 267 k-points) on 16 vCPUs (Intel Xeon), summing to 1.8 min.", "BoltzTraP2, band interpolation and Boltzmann transport (8 atoms, 4 bands, 629 irreducible k-points): 28 s on 4 vCPUs (AMD EPYC).", "Together these used 34 vCPU-minutes."]}}